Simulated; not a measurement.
{"formula": "Li2O2", "space_group": "P6_3/mmc", "property": "barrier to an ion's migration", "of": {"ion": "Li", "charge": 1, "mechanism": "vacancy", "path": "the easiest"}, "method": {"name": "r²SCAN in a supercell, on paths from nudged elastic bands in the learned potential PET-MAD", "program": "The DFT code, with UPET 0.3.1 and ASE 3.30 for the paths", "known_error": "For vacancies of singly charged cations in eleven crystals in our tests, plain r²SCAN missed measured barriers by 0.1 eV on average, and at worst by 0.3 eV."}, "notes": ["The barrier is the least energy, above the lowest form of one isolated vacancy, at which the hops that were found join into an endless path. The energy to make the vacancy, its binding to other defects, and zero-point motion are left out.", "The supercell has 72 atoms and repeats every 9.3 Å, with the crystal's lattice held. The vacancy is made by removing Li⁺, against a uniform background charge, so no polaron goes with it.", "The potential's own values and the size corrections come from structures that the learned potential PET-MAD relaxed and DFT didn't. The potential was trained on r²SCAN, and has no notion of charge.", "Each energy has its own size correction, for the strain between the defect and its periodic copies, which the potential finds in a cell of 288 atoms.", "An element's sites are numbered in the order in which the structure lists them.", "Fixed settings of the search for hops, unless a run says otherwise: BFGS relaxes the defect's forms to 0.015 eV/Å or for 150 steps, whichever comes first. A band starts with 5 to 9 images between its ends, and has springs of 1 eV/Å² and the improved tangent. FIRE moves it to 0.3 eV/Å or for 25 steps, and then, with its top image climbing and looser limits for the others, to 0.04 eV/Å or for 80 steps. A band that passes a resting place is split there. A top image that hasn't settled is then moved on its own, by BFGS. A hop is given up if its ends relax to other places, if over 0.12 eV/Å is left on its top image, or if an atom jumps over 2.2 Å between images. In a larger cell BFGS relaxes each form and saddle to 0.01 eV/Å or for 110 steps, with a saddle kept from moving along its band. Any band still running 120 minutes into the search is stopped, and so is any relaxation at 180 minutes.", "Fixed settings of DFT's correction of a hop: it takes up to 10 quasi-Newton steps, which start from the potential's force constants and move no atom over 0.2 Å. They end once the next is predicted to change the energy by under 0.02 eV, or 0.06 after the last that is allowed, and that change is added. A saddle whose first forces reach 0.15 eV/Å (rms) is also tested by a step off it, if any step is left.", "The remaining notes are on the crystal's structure and ground state.", "The gap in r²SCAN is typically 20 to 30% too narrow, by our tests."], "caution": "Some of these results are doubtful; see the notes after them.", "values": {"barrier_eV": 0.39, "path_crosses_the_crystal": "in all three directions", "hops_calculated_in_DFT": [{"between": "Li2 and Li1", "length_Å": 2.61, "saddle_above_the_lowest_form_eV": 0.39}], "energy_above_the_lowest_form_eV": {"Li2": 0.0, "Li1": 0.02}, "neighbours_of_the_moving_ion": {"at_the_limiting_saddle": "3 O at 1.80 to 2.00 Å, 1 more O at 2.37 Å and 4 Li at 2.41 to 2.79 Å", "nearest_other_atom_there": "O at 2.53 Å", "nearest_O_there_had_they_not_moved": "1.62 to 2.01 Å", "nearest_O_when_it_is_on_its_lattice_site": "6 at 2.12 Å"}, "size_correction_in_the_barrier_eV": -0.02, "by_the_learned_potential_alone": {"barrier_eV": 0.4, "energies_along_the_limiting_hop_without_size_correction_eV": [0.0, 0.1, 0.3, 0.42, 0.33, 0.13, 0.01], "limiting_hop_bows_by_Å": 0.3}}, "structure": {"cell": {"a": 3.112, "c": 7.595}, "sites": [["Li", "2a", 0, 0, 0], ["Li", "2c", "1/3", "2/3", 0.25], ["O", "4f", "1/3", "2/3", 0.6494]], "relaxed_in": "r²SCAN", "starting_structure": "a calculated one from the Materials Project"}, "measured": ["The measured activation energy for migration of its Li atoms is 0.95 eV, an activation energy that may include making the defects, from 423 to 473 K, from the ionic conductivity, on a polycrystal (quoted by Dunst et al., Energy & Environmental Science, 2014).", "An activation energy can include the energy of making or freeing the defect that moves, and is a mean over the paths that are taken."], "ground_state": {"method": "r²SCAN", "program": "dft", "energy_above_hull_meV_per_atom": 0, "magnetic_order": "none"}, "notes_on_the_results": {"notes": ["As the potential relaxes it, without DFT, the vacancy is lowest at Li2. It is 0.02 eV higher at Li1.", "On the potential's vacancy and saddle, r²SCAN found forces of 0.22 eV/Å (rms). Relaxing them in r²SCAN moved atoms by up to 0.04 Å. That took 1 step for the vacancy and 1 step for the saddle.", "In the supercell the potential has 0.42 eV for the saddle that limits its own easiest path, and on the same structures, with no atom moved, a second potential, PET-OMat, has 0.45 eV.", "The search follows a limited number of forms and hops, and can miss a lower path. Of 3 candidate hops, 1 was followed to a saddle."]}, "run_times": {"this_property": ["The learned potential PET-MAD, relaxations and nudged elastic bands for a vacancy's hops (71 atoms, at least 1 path, minima and saddles relaxed again with 287 atoms): 2.5 min on 16 vCPUs (AMD EPYC).", "The learned potential PET-MAD, finite-difference Hessian to precondition DFT's steps, 3 runs (71 atoms): 46 to 57 s each on 4 vCPUs, summing to 2.5 min.", "r²SCAN single point, 7 runs (71 atoms, 1 k-point, charged cell): 5 to 6 s each on 4 vCPUs (AMD EPYC), summing to 38 s.", "Together these used 53 vCPU-minutes."]}}